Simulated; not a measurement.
{"formula": "Ce2US5", "space_group": "Pnma", "property": "magnetic ground state among collinear orders", "method": {"name": "r²SCAN", "program": "dft", "known_error": "On compounds of Ce, Yb and the actinides in our tests, it told rightly whether a magnet has a net moment or is an antiferromagnet in 29 of 41, and gave moments to 30 of 43 that have no magnetic order."}, "notes": ["The moments are spins alone, and a site's is that within a sphere whose radius is about 0.4 of its atom's shortest bond.", "A label such as S1 counts that element's sites, in the structure's order.", "The values with spin–orbit coupling rest on a further run, with no atom moved and the spins started along c. All the others leave it out. A small change in Ce's spin doesn't show that the coupling matters little.", "r²SCAN leaves the 4f electron of trivalent Ce at the Fermi level, which can make an insulator a metal. A partly filled 4f shell has several states in r²SCAN, and a calculation can end in one that is up to 0.1 eV per atom above the lowest.", "A partly filled 5f shell has several states in r²SCAN, and a calculation can end in one that is up to 0.1 eV per atom above the lowest, with another gap and another ranking of the magnetic orders.", "The moments on uranium are the spins alone, without the orbital moment, which opposes the spin and is usually as large or larger. The real moments on uranium, and their order, may be quite different, or they may vanish.", "r²SCAN puts the filled 5f levels of uranium too high and the empty ones too low, so the real gap may be much wider than r²SCAN's.", "With spin–orbit coupling a gap in r²SCAN is usually too narrow, so it needn't be nearer the real one than the gap without.", "The moment on Ce is the spin alone, without the orbital moment, which opposes the spin and is usually larger."], "caution": "Some of these results are doubtful; see the notes after them.", "structure": {"cell": {"a": 11.921, "b": 8.212, "c": 7.551}, "sites": [["Ce", "8d", 0.1759, 0.0004, 0.0267], ["U", "4c", 0.009, 0.25, 0.5707], ["S", "4c", 0.0005, 0.25, 0.9554], ["S", "4c", 0.1873, 0.25, 0.3342], ["S", "4c", 0.2856, 0.25, 0.8076], ["S", "8d", 0.0938, 0.5397, 0.6633]], "relaxed_in": "r²SCAN", "starting_structure": "a calculated one from the Materials Project"}, "values": {"magnetic_order": "ferromagnetic", "kind_of_order_is_decided_in_this_method": true, "net_moment_μB_per_formula_unit": 4.0, "magnetisation_T": 0.25, "site_moments_μB": {"Ce": 0.99, "U": 1.87, "S1": -0.03, "S2": -0.04, "S3": -0.03, "S4": -0.05}, "with_spin_orbit": {"sizes_of_spin_moments_μB": {"Ce": 0.98, "U": 1.74}, "net_spin_moment_μB_per_formula_unit": 3.86}, "without_it_on_the_same_k_points": {"sizes_of_spin_moments_μB": {"Ce": 0.99, "U": 1.84}, "net_spin_moment_μB_per_formula_unit": 4.0}}, "ground_state": {"method": "r²SCAN", "program": "dft", "energy_above_hull_meV_per_atom": 0}, "notes_on_the_results": {"notes": ["By their coarse meshes of k-points, the list's energies can be several meV off.", "This is the lowest state found from 27 collinear starts. The list's distances and energies, per Ce or U atom, are from rougher runs with fewer k-points, on the structure relaxed from parallel spins. With the two compared states relaxed and with the full k-points, the best other state lies 3.5 meV per Ce or U atom higher. The list leaves out further states, from −4.7 up."]}}